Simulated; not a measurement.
{"formula": "Ca2Rh2Ge", "space_group": "Fdd2", "property": "orbital make-up of the electronic states", "method": {"name": "r²SCAN, with Löwdin's projections of the states", "program": "our DFT code", "known_error": "In our tests on 61 crystals, our DFT code and VASP agreed within 0.05 eV on a centre and 1 point on a share nine times in ten, but another choice of orbitals often changes a share by 10 to 60% of itself, and typically moves a centre by 0.1 eV, or by 0.3 for an early metal's d and 0.7 for a metal's p."}, "notes": ["Our DFT code projects the states on free atoms' orbitals, made orthogonal by Löwdin's method, and our own script averages over energy, so counts and shares are approximate.", "A shell's centre is the mean energy of the middle 80% of its filled states, over all its element's atoms, and its marks are the means around their 10% and 90% points. Its count includes its share of the bonds, so a formally empty shell has one too.", "Energies are from the Fermi level, and states are counted down to −12 eV, or −17 for Ge 4s and Ge 4p. A shell may have gaps between its marks, so its centre is a mean and needn't be a level. Weight in a distant band can pull a mark far out, and the centre too.", "Densities of states are of both spins, and are converged to about 5%, except beside narrow peaks and in dips. Those at the Fermi level are averaged over about 0.1 eV, so beside a steep edge they take in its tail.", "The rest of the states lies in shells that aren't named, such as most elements' outer s, or in no orbital, as between the atoms. Most metals' empty p shells aren't projected on, so their neighbours' counts and shares take in part of that weight.", "The empty d shell of Ca is projected on for the shares, and not for the counts.", "The d shell of Ca is wide enough to take in part of the neighbours' states, so its weight at the Fermi level can be too high."], "values": {"filled_shells": {"Rh 4d": {"electrons_per_atom": 8.7, "centre_eV": -2.07, "lower_mark_eV": -3.7, "upper_mark_eV": -0.9}, "Ge 4s": {"electrons_per_atom": 1.5, "centre_eV": -9.08, "lower_mark_eV": -9.7, "upper_mark_eV": -5.1}, "Ge 4p": {"electrons_per_atom": 3.1, "centre_eV": -3.18, "lower_mark_eV": -4.5, "upper_mark_eV": -0.6}}, "states_at_the_fermi_level_per_eV_per_atom": 0.4, "mean_states_per_eV_per_atom_in_ranges_from_the_fermi_level": {"−1.5 to 0 eV": 0.8, "−0.3 to 0 eV": 0.45, "0 to 0.3 eV": 0.45, "0 to 1.5 eV": 0.44}, "shares_at_the_fermi_level_percent": {"Rh 4d": 38, "Ge 4p": 23, "Ca 3d": 18, "Ge 4s": 2, "the rest": 19}, "states_at_the_fermi_level_per_eV_per_atom_of_its_element": {"Ca 3d": 0.18, "Rh 4d": 0.38, "Ge 4s": 0.037, "Ge 4p": 0.46}}, "structure": {"cell": {"a": 10.18, "b": 14.597, "c": 5.619}, "sites": [["Ca", "16b", 0.0793, 0.2012, 0], ["Rh", "16b", 0.0905, 0.1293, 0.4965], ["Ge", "8a", 0, 0, 0.2808]], "relaxed_in": "r²SCAN", "starting_structure": "a calculated one, made by putting other elements into a structure from the Materials Project or the Crystallography Open Database and relaxing it with the learned potential PET-OMat"}, "ground_state": {"method": "r²SCAN", "program": "our DFT code", "energy_above_hull_meV_per_atom": 13, "magnetic_order": "none"}, "notes_on_the_results": {"notes": ["Within 1.5 eV of the Fermi level the density of states, per eV and atom and averaged over about 0.1 eV, is highest (1.28) at the lower end of that range. Within 1.5 eV of the Fermi level it is lowest (0.26) at +0.65 eV.", "The remaining notes are on the crystal's structure and ground state.", "The crystal lies 13 meV per atom above another structure of this formula, one from OQMD in space group C2/c."]}, "run_times": {"this_property": ["Our DFT code, r²SCAN single point with density of states, 2 runs (10 atoms, 8×8×8 k-mesh, 14×14×14 k-mesh for the density of states): 83 to 85 s each on 16 vCPUs (AMD EPYC).", "Of these, the runs added for the analysis of the shells (methods run: r²SCAN) used 23 vCPU-minutes.", "Of these, the runs added for the analysis of the Fermi level (methods run: r²SCAN) used 22 vCPU-minutes.", "A calculation may also rest on runs that weren't added for it."]}}